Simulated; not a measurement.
{"formula": "Na4PuO4", "space_group": "C2/m", "property": "band gap", "method": {"name": "HSE06, without phonons or spin–orbit coupling", "program": "dft", "known_error": "We have no test on such magnets, and in our tests on four magnetic dioxides of actinides HSE06 missed the measured gap by 0.3 eV on average."}, "notes": ["Whether the gap is direct is judged in the zone of the magnetic cell, which is twice as large as the crystal's primitive cell and folds its bands.", "Spin–orbit coupling, which is left out, splits a partly filled f shell, and may change this gap markedly.", "The remaining notes are on the crystal's structure and ground state.", "A partly filled 5f shell has several states in r²SCAN, and a calculation can end in one that is up to 0.1 eV per atom above the lowest, with another gap and another ranking of the magnetic orders.", "r²SCAN puts the filled 5f levels of plutonium too high and the empty ones too low, so the real gap may be much wider than r²SCAN's, as it was by 1.5 to 2 eV in our tests of three dioxides.", "r²SCAN can choose the wrong magnetic order, or give one to a crystal that really has none."], "caution": "The crystal's structure or ground state is in some doubt; see the notes after the results.", "structure": {"cell": {"a": 11.351, "b": 3.481, "c": 8.136, "beta": 121.95}, "sites": [["Na", "4i", 0.2045, 0, 0.82], ["Na", "4i", 0.3662, 0, 0.6013], ["Pu", "2a", 0, 0, 0], ["O", "4i", 0.198, 0, 0.2759], ["O", "4i", 0.4248, 0, 0.1081]], "relaxed_in": "r²SCAN", "starting_structure": "a calculated one from the Alexandria database"}, "values": {"band_gap_eV": 2.64, "gap_type": "direct", "least_direct_gap_eV": 2.64, "band_gap_with_spin_orbit_eV": null}, "ground_state": {"method": "r²SCAN", "program": "dft", "energy_above_hull_meV_per_atom": 7, "band_gap_eV": 0.96, "band_gap_with_spin_orbit_eV": 0.67, "magnetic_order": "antiferromagnetic"}, "notes_on_the_results": {"notes": ["HSE06 with spin–orbit coupling isn't set up here for magnets. The change that the coupling makes in r²SCAN would leave a gap of 2.34 eV, but what it does to this partly filled shell there needn't hold in HSE06.", "The remaining notes are on the crystal's structure and ground state.", "The ground state's moments on plutonium are the spins alone, without the orbital moments that spin–orbit coupling brings. The real moments on plutonium, and their order, may be quite different, or they may vanish."]}, "run_times": {"this_property": ["HSE06 single point with band energies, 2 runs (18 atoms, 36 k-points, bands at 6 k-points, spin-polarised): 11 min each on 16 vCPUs (Intel Xeon).", "PBEsol+U single point, 2 runs (18 atoms, 12 k-points, spin-polarised): 13 to 22 s each on 4 vCPUs (Intel Xeon).", "PBEsol+U search for the lowest filling of the orbitals (18 atoms, 12 k-points, spin-polarised, light settings): 61 s on 4 vCPUs (Intel Xeon).", "Together these used 6.2 vCPU-hours."]}}